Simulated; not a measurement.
{"formula": "Cs2LiLuAs2", "space_group": "Ibam", "property": "spin–orbit splittings at the band edges", "method": {"name": "r²SCAN with spin–orbit coupling", "program": "dft", "known_error": "In our tests on 11 semiconductors with no atom heavier than tellurium, r²SCAN's split-off energies were typically 5% under the measured ones (in Carrier and Wei, arXiv:cond-mat/0403409), while its gaps are usually too narrow, and its spin splittings have had only one test against measurement (Sakano et al., arXiv:1205.3005)."}, "notes": ["The bands, and so the gap, were made self-consistent with spin–orbit coupling, with no atom moved.", "The crystal has an inversion, which with time reversal keeps every level twofold, so no band's spins are split.", "Coordinates of k are in the reciprocal axes of the conventional cell.", "The remaining notes are on the crystal's structure and ground state.", "The gap in r²SCAN+rVV10 is typically 20 to 30% too narrow, by our tests."], "structure": {"cell": {"a": 6.831, "b": 16.35, "c": 6.894}, "sites": [["Cs", "8j", 0.212, 0.182, 0], ["Li", "4a", 0, 0, 0.25], ["Lu", "4b", 0.5, 0, 0.25], ["As", "8j", 0.2388, 0.4149, 0]], "relaxed_in": "r²SCAN+rVV10", "starting_structure": "a guess, made by putting other elements into another crystal's structure, and relaxing or resizing it with learned potentials"}, "values": {"r²SCAN_gap_without_the_coupling_eV": 1.49, "r²SCAN_gap_with_the_coupling_eV": 1.49, "valence_top_at": "near k = (0.5, 0, 0)", "conduction_bottom_at": "Γ", "valence_spin_splitting_meV": 0, "valence_spin_splitting_coefficient_α_eV_Å": 0, "conduction_spin_splitting_meV": 0, "conduction_spin_splitting_coefficient_α_eV_Å": 0}, "ground_state": {"method": "r²SCAN+rVV10", "program": "dft", "energy_above_hull_meV_per_atom": 0, "magnetic_order": "none"}, "notes_on_the_results": {"notes": ["Without the coupling, neither edge is a threefold level that lies clear of the other bands, so no split-off energy is given."]}, "run_times": {"this_property": ["r²SCAN single point, 2 runs (12 atoms): 16 s (32 k-points) and 29 s (120 k-points) on 4 vCPUs (Intel Xeon).", "r²SCAN single point with band energies (12 atoms, 32 k-points, bands at 61 k-points): 13 s on 16 vCPUs (Intel Xeon).", "r²SCAN single point with band energies, 2 runs (12 atoms, 32 k-points, bands at 22 k-points): 31 to 33 s each on 4 vCPUs (Intel Xeon).", "r²SCAN+SOC single point with band energies (12 atoms, 32 k-points, with a search for the band edges over many further k-points): 23 s on 16 vCPUs (Intel Xeon).", "Together these used 17 vCPU-minutes."]}}